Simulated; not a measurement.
{"property": "core-level binding energies and their shifts (XPS)", "surface": "fluorinated wurtzite ZnO(10-10), with 11.9 F per nm²", "species": "EtSH (ethanethiol), adsorbed whole. Its S is bonded to 1 Zn of the surface. Within the slab 1 Zn–O bond opened and 1 Zn–O bond formed.", "structure_from": "r²SCAN+rVV10 in our DFT code relaxed it, after a search with a learned potential. It's the lowest structure found in which the adsorbate stays whole, and its reactions, which may lead lower, weren't searched for. In that functional it lies at -1.16 eV from the clean slab and the free adsorbate.", "series": ["Core levels after adsorption of ethyl compounds, EtX, on fluorinated wurtzite ZnO(10-10), with 11.9 F per nm², changing the head group X", "Core levels after adsorption of EtSH on fluorinated crystalline oxides, changing the oxide", "Core levels after adsorption of EtSH on wurtzite ZnO(10-10), changing how the surface is ended"], "slab": "The slab was cut from the bulk crystal, with 4 bilayers, of which the lowest 2 are held. Some of the top layer's O were each exchanged for two F, at places that were sought with the learned potential PET-MAD and ranked in r²SCAN+rVV10. That layer is an oxyfluoride, with about a quarter of the F below the surface. Its back has the same ending, which is held too. Here its cell has 32 F, 64 Zn, 48 O, 2 C, S and 6 H in all, on 1.34 nm², which makes 0.75 of the added species per nm². The clean face is metastable, as a rearranged form of a slab of 144 atoms lies about 1.6 eV lower in r²SCAN+rVV10.", "definition": "A binding energy is the energy that takes one electron out of that atom's core shell, with the other electrons relaxed and the nuclei held, as in the main line of an X-ray photoelectron spectrum (XPS). It counts from the clean face's vacuum level, with the substrate's own lines held where they are on the clean face, as spectra are aligned in practice. A measured spectrum counts from the sample's Fermi level, and so lies several eV lower, so it's the distances between the lines here, the substrate's included, that compare with one. A shift is this line less the other, so that a positive one is a higher binding energy. Its initial-state part is the change in the depth of the shell's Kohn–Sham level without a hole, and its final-state part is the rest, which is negative where the hole is better screened. Satellites, multiplets and vibrations are left out.", "method": "Plane-wave PAW DFT in VASP 6.6.1, in r²SCAN, HSE06 and PBEsol, all on that one structure, with a cutoff of 450 eV, real-space projectors, Gaussian smearing of 0.05 eV, the Γ point, and the Coulomb kernel cut off across the vacuum. The PAW files are F, Zn, O, C, S_GW and H. Each energy is the difference of two self-consistent total energies, with and without the hole (ΔSCF). The hole is spherical and has no spin, and the rest of the core is frozen. The runs have no spin. The electron leaves the slab. Our own classical correction turns the thin slab, with a hole in every cell, into a thick solid with one hole. It treats the hole as a charge in a layered dielectric (after Komsa and Pasquarello, Phys. Rev. Lett. 110, 095505, 2013), whose permittivity is the slab's own answer to a field in r²SCAN. With a hole the bands' fillings are held, with few or no empty bands, so VASP's warnings of too few bands and of their order are expected. The energy is minimised until a step gains under 3 meV, or for at most 16 steps (twice, if those still gain over 30), in PBEsol from the ground state's orbitals, and then in each other functional from the last one's. That aims at the state which grows out of the ground state, though where the hole pulls an empty level down, electrons can drift into it. Charges are Bader's, from critic2, and count the hole's own. They're only a rough guide to a shift, since a hole makes its atom's basin swell, and the border between two atoms of one element moves easily. So a species' gain of Bader electrons overstates what the hole draws from the slab, most of all where its atom is bonded to the surface. A bond here is a distance within about 0.4 Å of the sum of two covalent radii.", "scale": "The calculation gives only differences, so each functional is made to match one measured line of each element, which no shift depends on: S 2p3/2 at 170.2 eV in H2S gas (as given by Jolly, 1980); C 1s at 290.84 eV in CH4 gas (as given by Wang and Chong, 2025); Zn 2p3/2 at 1021.8 eV from the Fermi level in zinc (as given by the X-Ray Data Booklet), with HSE06 made to match r²SCAN on ZnMe2 gas instead; O 1s at 539.9 eV in H2O gas (as given by Ozaki et al., 2016). ", "known_errors": "Our lab check was on OH, water and small molecules on oxides, half of them on TiO₂. r²SCAN missed 14 measured shifts between two lines of one element in one sample by 0.30 eV on average, or 11% of their mean size (HSE06 by 0.31 eV and PBEsol by 0.29 eV), and by 1.1 at most, and had the right sign in 14 of the 14 of 0.2 eV or more. It missed 4 distances between lines of unlike elements by 0.34 eV on average, or 0.16% (HSE06 by 0.26 eV and PBEsol by 0.53 eV), and by 0.5 at most. That met our own marks. It had no case like this one, with such a species on this sort of substrate, so these values' errors may be larger. The scale of Zn is set in a metallic crystal, and carries over to other materials less well. On such scales r²SCAN's binding energies of gases were off from measurements by -0.1 to +0.1 eV for Sn, -1.2 to -0.3 eV for Ti, -1.1 to -0.3 eV for Cr, +0.3 to +0.4 eV for Fe and +0.2 to +0.9 eV for Co (at most 0.3%), and no other element was tested. A distance between such a line and another element's has that error too, and shifts between like compounds should be surer. On the molecules by which we chose the PAW files, r²SCAN's shifts differed on average from those of all-electron PySCF, whose whole core relaxes, by 0.29 eV for S (6%; 6 molecules; 0.05 eV in the final-state part alone), 0.05 eV for C (1%; 10 molecules; 0.03 eV in the final-state part alone), 0.14 eV for Zn (6%; 3 molecules; 0.29 eV in the final-state part alone) and 0.03 eV for O (2%; 8 molecules; 0.05 eV in the final-state part alone). In tests on a few insulators and semiconductors, a line moved by 0.03 eV on average and 0.16 at most with the holes twice as far apart, at the same coverage (21 holes, in PBEsol); by 0.03 eV on average and 0.10 at most with a thicker slab (9 holes, in PBEsol); by 0.01 eV on average and 0.08 at most with a finer k-mesh (15 holes, in PBEsol); by 0.03 eV on average and 0.13 at most with a cutoff of 600 eV and exact projectors (9 holes, in r²SCAN). Between our thin slabs of one compound, the distance of the substrate's own lines from each other varies by up to about 0.4 eV (0.7 in SrTiO₃). No shift of a surface species from a free molecule was checked against measurements, and such a one also has the error of the face's vacuum level. The lines are for this coverage, and include the field of the species in the other cells. In three PBEsol tests outside metals, a quarter of the coverage moved a line by 0.14 to 0.37 eV, or 14 to 27% of the species' change to the vacuum level. A line also depends on its structure: bonds 0.02 Å shorter moved one molecule's Hf 4f by 0.22 eV.", "substrate": {"about": "Its own lines are of a hole on one atom near the clean slab's middle, which is only 6 Å under its outermost atoms, moved by their initial-state shifts to the mean of that element's atoms there.", "binding_energy_eV": {"Zn 2p3/2": {"r²SCAN": 1027.9, "HSE06": 1028.14, "PBEsol": 1027.7}, "O 1s": {"r²SCAN": 537.17, "HSE06": 537.24, "PBEsol": 537.19}}, "standard_deviation_of_those_atoms'_levels_in_r²SCAN_eV": {"Zn": 0.08, "O": 0.09}, "electronic_permittivity_in_the_slab's_middle_in_r²SCAN": 4.3, "change_of_the_vacuum_level_from_the_clean_face's_in_r²SCAN_eV": -1.12}, "lines": [{"line": "S 2p3/2", "atom": "S1", "which_is": "S in EtSH, bonded to H and C, and to Zn of the surface", "atoms_like_it_with_itself": 1, "bond_lengths_ang": {"H": [1.35], "C": [1.84], "surface Zn": [2.33]}, "height_over_the_clean_face's_outermost_heavy_atom_ang": 1.8, "binding_energy_eV": {"r²SCAN": 170.85, "HSE06": 171.0, "PBEsol": 170.73}, "shifts": [{"from": "free EtSH's S bonded to H and C", "eV": {"r²SCAN": 1.68, "HSE06": 1.81, "PBEsol": 1.51}, "initial-state_part_in_r²SCAN_eV": 3.04, "final-state_part_in_r²SCAN_eV": -1.36}], "in_r²SCAN": {"bader_charge_without_and_with_the_hole_e": [-0.02, -0.07], "species'_gain_of_bader_electrons_with_the_hole": 0.23, "correction_for_the_hole's_images_already_included_eV": 3.01}}, {"line": "C 1s", "atom": "C2", "which_is": "C in EtSH, bonded to 2 H, C and S", "atoms_like_it_with_itself": 1, "bond_lengths_ang": {"H": [1.09, 1.09], "C": [1.51], "S": [1.84]}, "height_over_the_clean_face's_outermost_heavy_atom_ang": 1.5, "binding_energy_eV": {"r²SCAN": 292.34, "HSE06": 292.49, "PBEsol": 292.22}, "shifts": [{"from": "free EtSH's C bonded to 2 H, C and S", "eV": {"r²SCAN": 0.8, "HSE06": 0.94, "PBEsol": 0.63}, "initial-state_part_in_r²SCAN_eV": 1.9, "final-state_part_in_r²SCAN_eV": -1.1}], "in_r²SCAN": {"bader_charge_without_and_with_the_hole_e": [-0.08, -1.09], "species'_gain_of_bader_electrons_with_the_hole": 0.13, "correction_for_the_hole's_images_already_included_eV": 3.04}}, {"line": "C 1s", "atom": "C3", "which_is": "C in EtSH, bonded to 3 H and C", "atoms_like_it_with_itself": 1, "bond_lengths_ang": {"H": [1.09, 1.09, 1.09], "C": [1.51]}, "height_over_the_clean_face's_outermost_heavy_atom_ang": 2.4, "binding_energy_eV": {"r²SCAN": 291.42, "HSE06": 291.53, "PBEsol": 291.3}, "shifts": [{"from": "free EtSH's C bonded to 3 H and C", "eV": {"r²SCAN": 0.52, "HSE06": 0.62, "PBEsol": 0.39}, "initial-state_part_in_r²SCAN_eV": 1.43, "final-state_part_in_r²SCAN_eV": -0.91}], "in_r²SCAN": {"bader_charge_without_and_with_the_hole_e": [-0.01, -1.12], "species'_gain_of_bader_electrons_with_the_hole": 0.11, "correction_for_the_hole's_images_already_included_eV": 3.15}}, {"line": "Zn 2p3/2", "atom": "Zn4", "which_is": "surface Zn bonded to 2 F and O, and to S of the species", "atoms_like_it_with_itself": 1, "bond_lengths_ang": {"F": [1.91, 1.97], "O": [1.93], "species S": [2.33]}, "height_over_the_clean_face's_outermost_heavy_atom_ang": -0.2, "binding_energy_eV": {"r²SCAN": 1028.74, "HSE06": 1028.99, "PBEsol": 1028.53}, "shifts": [{"from": "the substrate's own line", "eV": {"r²SCAN": 0.84, "HSE06": 0.85, "PBEsol": 0.83}, "initial-state_part_in_r²SCAN_eV": 0.3, "final-state_part_in_r²SCAN_eV": 0.54}], "in_r²SCAN": {"bader_charge_without_and_with_the_hole_e": [1.3, 1.87], "correction_for_the_hole's_images_already_included_eV": 2.8}}, {"line": "O 1s", "atom": "O5", "which_is": "surface O bonded to 3 Zn", "atoms_like_it_with_itself": 1, "bond_lengths_ang": {"Zn": [1.88, 1.89, 1.91]}, "height_over_the_clean_face's_outermost_heavy_atom_ang": -2.7, "binding_energy_eV": {"r²SCAN": 536.55, "HSE06": 536.58, "PBEsol": 536.6}, "shifts": [{"from": "the substrate's own line", "eV": {"r²SCAN": -0.62, "HSE06": -0.66, "PBEsol": -0.59}, "initial-state_part_in_r²SCAN_eV": -0.86, "final-state_part_in_r²SCAN_eV": 0.24}], "in_r²SCAN": {"bader_charge_without_and_with_the_hole_e": [-1.24, -0.77], "correction_for_the_hole's_images_already_included_eV": 2.48}}, {"line": "O 1s", "atom": "O6", "which_is": "surface O bonded to 4 Zn", "atoms_like_it_with_itself": 1, "bond_lengths_ang": {"Zn": [1.87, 1.92, 1.93, 2.27]}, "height_over_the_clean_face's_outermost_heavy_atom_ang": -1.6, "binding_energy_eV": {"r²SCAN": 537.25, "HSE06": 537.32, "PBEsol": 537.3}, "shifts": [{"from": "the substrate's own line", "eV": {"r²SCAN": 0.08, "HSE06": 0.07, "PBEsol": 0.11}, "initial-state_part_in_r²SCAN_eV": -0.13, "final-state_part_in_r²SCAN_eV": 0.21}], "in_r²SCAN": {"bader_charge_without_and_with_the_hole_e": [-1.23, -0.78], "correction_for_the_hole's_images_already_included_eV": 2.59}}, {"line": "Zn 2p3/2", "atom": "Zn7", "which_is": "surface Zn bonded to 3 O and 2 F", "atoms_like_it_with_itself": 1, "bond_lengths_ang": {"O": [1.94, 2.14, 2.27], "F": [1.99, 2.06]}, "height_over_the_clean_face's_outermost_heavy_atom_ang": -1.4, "binding_energy_eV": {"r²SCAN": 1028.03, "HSE06": 1028.26, "PBEsol": 1027.78}, "shifts": [{"from": "the substrate's own line", "eV": {"r²SCAN": 0.13, "HSE06": 0.12, "PBEsol": 0.08}, "initial-state_part_in_r²SCAN_eV": -0.55, "final-state_part_in_r²SCAN_eV": 0.68}], "in_r²SCAN": {"bader_charge_without_and_with_the_hole_e": [1.41, 2.0], "correction_for_the_hole's_images_already_included_eV": 2.58}}], "agreement_of_the_functionals": {"shifts_whose_sign_they_agree_on": 5, "shifts_whose_sign_they_disagree_on": 0, "other_shifts_within_0.1_eV_of_zero_in_one_or_more": 2, "their_mean_span": "0.15 eV, or 22% of the shifts' mean size"}, "clean_face's_top_atoms'_binding_energies_in_r²SCAN_eV": ["Zn bonded to 2 O and 2 F, 1.2 Å deep: 1028.17", "O bonded to 3 Zn, 1.8 Å deep: 536.53", "Zn bonded to 3 F and O, 1.4 Å deep: 1028.73", "Zn bonded to 3 O and F, 2.6 Å deep: 1027.94", "O bonded to 4 Zn, 2.6 Å deep: 536.99"], "structure": {"about": "In Å, with z along the outward normal. The atoms with lines are numbered, and the rest of the species and the slab's nearest atoms follow.", "cell_ang": [[12.903, 0.0, 0.0], [0.0, 10.392, 0.0], [0.0, 0.0, 27.0]], "atoms": ["S1 0.00 0.00 0.00", "C2 -1.82 -0.02 -0.27", "C3 -2.52 0.99 0.61", "Zn4 0.72 -1.04 -1.96", "O5 2.90 7.11 -4.48", "O6 0.82 0.23 -3.41", "Zn7 1.03 2.48 -3.15", "H -3.59 0.94 0.43", "H -2.32 0.80 1.67", "H -2.20 2.01 0.37", "H -2.12 -1.05 -0.06", "H -2.00 0.17 -1.33", "H 0.22 1.25 -0.47", "Zn -0.64 0.08 -4.56", "Zn 3.87 7.88 -3.07", "Zn 2.33 5.31 -4.37", "Zn 2.54 7.85 -6.20", "F 2.40 -1.94 -1.89", "Zn 2.40 0.19 -4.50", "O 0.88 4.34 -3.68", "F -0.84 -2.22 -2.27", "F 2.52 2.36 -1.85", "F -0.82 2.34 -2.26", "O 2.69 2.09 -4.46", "F -2.36 -0.48 -3.76", "F -1.06 2.05 -4.78", "F -3.89 2.61 -1.80", "F -3.93 -2.49 -1.85", "F 4.14 4.53 -3.65", "Zn 4.02 2.55 -3.11", "O 2.47 4.71 -6.31", "F 4.10 -0.55 -3.73", "O 4.09 7.30 -7.33", "Zn -2.49 2.61 -3.15", "F 5.99 7.16 -4.75", "Zn -2.50 -2.50 -3.19", "O 2.45 -0.56 -6.28"]}, "run_times": ["the ground state of a slab in VASP, in PBEsol and then r²SCAN and then HSE06, with its answer to a field (153 atoms): 3,119 s on 16 vCPUs (Intel Xeon).", "a core hole of a slab in VASP, in PBEsol and then r²SCAN and then HSE06, 7 runs (153 atoms): 2,594 to 9,812 s each on 16 vCPUs (AMD EPYC, Intel Xeon)."]}